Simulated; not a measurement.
{"formula": "CdCl2", "space_group": "R-3m", "property": "the gap and the moments in HISS, a hybrid with two range separations", "method": {"name": "a middle-range hybrid, starting from the crystal as relaxed in r²SCAN+rVV10", "program": "dft", "run_in": "HISS", "in_general": "HISS has exact exchange only at middle range (Lucero et al., 2012). Spin–orbit coupling and zero-point motion are left out. Allowing for those, in our tests it usually beat HSE06 in main-group semiconductors above 1.5 eV (tetrahedral ones mostly within 0.3), copper and silver halides, and wide-gap ionic crystals, though there it stays too narrow. Narrower gaps were too wide, and transition-metal oxides' by up to 3 eV. The DFT code gives the levels and the moments, and our own scripts find the band edges among them.", "caveats": ["The authors of HISS fitted its three parameters partly to the band gaps of a small set of solids, and this crystal may have been among them."]}, "notes": ["The DFT code calculated the crystal as relaxed in r²SCAN+rVV10, with no atom moved, in HISS, which has exact exchange only at middle range, on PBE: at most 36%, where two electrons are 0.8 Å apart, and none where they meet or are far apart."], "values": {"band_gap_by_HISS_in_eV": 5.65, "excess_of_the_least_direct_gap_over_the_band_gap_by_HISS_in_eV": 0.21}, "structure": {"cell": {"a": 3.833, "c": 17.451}, "sites": [["Cd", "3a", 0, 0, 0], ["Cl", "6c", 0, 0, 0.2511]], "relaxed_in": "r²SCAN+rVV10", "starting_structure": "a measured one from the Crystallography Open Database"}, "notes_on_the_results": {"notes": ["Band gap (HISS): 5.65 eV, indirect, from the zone-boundary point k = (0, 0.5, 1) to Γ. The least direct gap is 5.86 eV, at Γ. r²SCAN+rVV10's own gap is 4.11 eV, and its least direct gap is 4.33 eV. Here k is in the reciprocal axes of the conventional cell."]}, "run_times": {"this_calculation": ["HISS single point with band energies (3 atoms, 108 k-points, bands at 3 k-points): 8 s on 16 vCPUs (AMD EPYC)."]}}